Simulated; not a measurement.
{"formula": "YZnInSe3", "space_group": "Cmcm", "property": "electric field gradients and quadrupole couplings", "method": {"name": "r²SCAN+rVV10", "program": "dft", "known_error": "In our tests on 74 crystals, 83 quadrupole couplings of various elements lay typically 10% from the measured ones, and within 25% four times in five, though small ones can be far off."}, "notes": ["The gradients are for atoms at rest. Vzz is the tensor's principal value of largest size. A coupling is the size of eQVzz/h, for the isotope's tabulated quadrupole moment Q (Stone, IAEA, INDC(NDS)-0833, 2021). A site's number counts its element's sites in the structure's order.", "Spin–orbit coupling is left out, which can move the gradients at and beside In. In our tests it moved some heavy elements' by next to nothing, and Bi's in Bi₂Se₃ by over half.", "The remaining notes are on the crystal's structure and ground state.", "The gap in r²SCAN+rVV10 is typically 20 to 30% too narrow, by our tests."], "caution": "Some of these results are doubtful; see the notes after them.", "structure": {"cell": {"a": 4.067, "b": 14.257, "c": 10.819}, "sites": [["Y", "4a", 0, 0, 0], ["Zn", "4c", 0, 0.4617, 0.25], ["In", "4c", 0, 0.7504, 0.25], ["Se", "4c", 0, 0.0675, 0.25], ["Se", "8f", 0, 0.3673, 0.0628]], "relaxed_in": "r²SCAN+rVV10", "starting_structure": "a calculated one from the Open Quantum Materials Database"}, "values": {"sites": {"Y": {"Vzz_1e21_V_per_m2": 3.05, "asymmetry": 0.06}, "Zn": {"Vzz_1e21_V_per_m2": -3.13, "asymmetry": 0.3, "isotope": "67Zn", "quadrupole_coupling_size_MHz": 9.23, "highest_NQR_line_MHz": 2.72}, "In": {"Vzz_1e21_V_per_m2": 1.26, "asymmetry": 0.89, "Vzz_axis": "along c", "isotope": "115In", "quadrupole_coupling_size_MHz": 23.6, "highest_NQR_line_MHz": 3.67}, "Se1": {"Vzz_1e21_V_per_m2": -12.1, "asymmetry": 0.77}, "Se2": {"Vzz_1e21_V_per_m2": 13.4, "asymmetry": 0.23}}}, "ground_state": {"method": "r²SCAN+rVV10", "program": "dft", "energy_above_hull_meV_per_atom": 60, "magnetic_order": "none"}, "notes_on_the_results": {"notes": ["By Löwdin's projections, In's p orbital along the axis of Vzz holds 0.29 electrons, and the two across it 0.33 each on average. These counts move charge from anions to cations, so they compare only between sites with like neighbours, and to about 0.03 electron. In our tests an imbalance of under 0.2 electron followed the gradient poorly.", "Where the asymmetry is near 1, Vzz's sign and axis say little."]}, "run_times": {"this_property": ["r²SCAN+rVV10 single point with electric field gradients (12 atoms, 144 k-points): 38 s on 4 vCPUs (AMD EPYC).", "r²SCAN+rVV10 single point (12 atoms, 144 k-points): 54 s on 4 vCPUs (AMD EPYC).", "Together these used 6.1 vCPU-minutes."]}}